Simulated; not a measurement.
{"formula": "ZnGa2GeN4", "space_group": "I-42m", "property": "phonon spectrum", "method": {"name": "harmonic phonons by finite displacements in r²SCAN", "program": "The DFT code for the forces and phonopy 4.13 for the interpolation, with our own scripts for the force constants and sums", "known_error": "In our tests of r²SCAN on insulators without moments, the highest optical frequency at Γ, without any longitudinal shift, was typically 1.3% from the measured one (91 crystals) and the entropy at 298 K 1.2% (62), with nine in ten within about 6 and 4%, but one soft polar mode was 30% too low."}, "notes": ["The force constants are from frozen waves at 10 distinct wavevectors, on a superlattice that is at least 12 Å across.", "The LO–TO splitting is from Born charges and ε∞ found by perturbation theory with r²SCAN.", "The optical frequencies at Γ are without the shift of the longitudinal modes.", "The sums over the modes are given whether or not the crystal survives to each temperature, and leave out anharmonicity and thermal expansion.", "An instability between the calculated wavevectors could be missed, as could a weak one to a uniform strain.", "The Debye temperature is that of a Debye spectrum with the same mean frequency, and can lie far from the usual one, which rests on the sound waves.", "The dispersion's lines are in the reciprocal axes of the conventional cell, and run from Γ up to the wave that doubles the primitive cell. A point with * is interpolated, which is least sure for the lowest branches, and can make a real mode imaginary. At ζ = 0 the longitudinal modes have their shift for that direction.", "Wavevectors q are in the reciprocal axes of the conventional cell.", "The remaining notes are on the crystal's structure and ground state.", "The gap in r²SCAN is typically 20 to 30% too narrow, by our tests."], "values": {"has_imaginary_modes": false, "highest_frequency_cm-1": 785, "optical_frequencies_at_gamma_cm-1": [181, 181, 186, 206, 243, 243, 294, 294, 353, 512, 517, 517, 581, 581, 593, 633, 678, 691, 691, 710, 734], "highest_longitudinal_frequency_at_gamma_cm-1": 785, "frequencies_at_zone_boundary_cm-1": {"q = (1/2, 1/2, 0)": [133, 135, 136, 137, 145, 150, 204, 212, 273, 284, 329, 347, 503, 512, 534, 563, 586, 593, 625, 683, 698, 716, 721, 747], "q = (1/2, 0, 1/2)": [133, 136, 164, 167, 173, 190, 225, 230, 245, 262, 292, 315, 493, 549, 555, 556, 604, 614, 662, 668, 705, 724, 729, 747], "q = (0, 0, 1)": [144, 144, 151, 151, 166, 189, 192, 192, 234, 251, 335, 335, 514, 514, 569, 597, 597, 606, 635, 681, 681, 688, 761, 763]}, "dispersion_cm-1": {"(ζ, 0, 0)": {"ζ = 0": [0, 0, 0, 181, 181, 186, 206, 243, 244, 294, 298, 353, 512, 517, 539, 581, 593, 633, 667, 678, 691, 710, 734, 760], "ζ = 1/4*": [78, 87, 123, 171, 176, 196, 198, 239, 239, 287, 294, 340, 506, 526, 542, 582, 589, 627, 662, 686, 693, 716, 732, 753], "ζ = 1/2": [135, 144, 145, 153, 198, 198, 215, 227, 230, 285, 288, 313, 491, 550, 553, 560, 603, 614, 653, 691, 693, 722, 730, 748], "ζ = 3/4*": [137, 139, 162, 173, 173, 187, 195, 198, 252, 270, 308, 322, 501, 527, 567, 579, 598, 612, 639, 683, 691, 701, 750, 755], "ζ = 1": [144, 144, 151, 151, 166, 189, 192, 192, 234, 251, 335, 335, 514, 514, 569, 597, 597, 606, 635, 681, 681, 688, 761, 763]}, "(ζ, ζ, 0)": {"ζ = 0": [0, 0, 0, 181, 181, 186, 206, 243, 244, 294, 298, 353, 512, 517, 539, 581, 593, 633, 667, 678, 691, 710, 734, 760], "ζ = 1/8*": [43, 64, 98, 177, 178, 193, 198, 239, 242, 294, 295, 347, 514, 514, 546, 580, 588, 629, 670, 673, 698, 708, 733, 759], "ζ = 1/4": [83, 121, 160, 161, 182, 184, 195, 211, 243, 292, 304, 337, 508, 518, 557, 574, 579, 616, 652, 686, 701, 708, 729, 754], "ζ = 3/8*": [117, 141, 141, 155, 165, 169, 174, 235, 244, 290, 321, 341, 504, 517, 543, 573, 579, 598, 632, 689, 696, 714, 724, 748], "ζ = 1/2": [133, 135, 136, 137, 145, 150, 204, 212, 273, 284, 329, 347, 503, 512, 534, 563, 586, 593, 625, 683, 698, 716, 721, 747]}, "(0, 0, ζ)": {"ζ = 0": [0, 0, 0, 181, 181, 186, 206, 243, 243, 294, 294, 353, 517, 517, 581, 581, 593, 620, 633, 678, 691, 691, 734, 785], "ζ = 1/4*": [47, 47, 63, 179, 179, 185, 204, 234, 234, 303, 303, 345, 517, 517, 583, 583, 589, 624, 629, 680, 690, 690, 736, 784], "ζ = 1/2": [89, 89, 122, 172, 172, 183, 198, 216, 216, 318, 318, 323, 516, 516, 580, 588, 588, 619, 629, 684, 687, 687, 743, 779], "ζ = 3/4*": [123, 123, 162, 163, 163, 192, 196, 199, 199, 288, 330, 330, 514, 514, 572, 594, 594, 610, 634, 683, 683, 687, 752, 771], "ζ = 1": [144, 144, 151, 151, 166, 189, 192, 192, 234, 251, 335, 335, 514, 514, 569, 597, 597, 606, 635, 681, 681, 688, 761, 763]}}, "density_of_states": {"bin_width_cm-1": 40, "percent_of_modes": [0, 1, 3, 10, 14, 7, 3, 9, 3, 0, 0, 0, 6, 6, 9, 5, 6, 9, 8, 1]}, "mean_frequency_cm-1": 419, "mean_frequency_by_element_cm-1": {"Zn": 192, "Ga": 240, "Ge": 284, "N": 600}, "debye_temperature_of_the_mean_frequency_K": 805, "widest_gap_cm-1": 138, "branch_groups": [{"branches": 12, "range_cm-1": [0, 353], "kinetic_energy_percent": {"Ga": 46, "Zn": 24, "Ge": 22}}, {"branches": 12, "range_cm-1": [491, 785], "kinetic_energy_percent": {"N": 93}}], "zero_point_energy_meV_per_atom": 78.0, "vibrational_free_energy_meV_per_atom": {"50 K": 78, "100 K": 77, "200 K": 70, "298 K": 56, "600 K": -19, "1000 K": -173}, "vibrational_entropy_J_per_K_mol_atoms": {"50 K": 0.7, "100 K": 3.5, "200 K": 10.2, "298 K": 16.4, "600 K": 30.6, "1000 K": 42.6}, "isochoric_heat_capacity_J_per_K_mol_atoms": {"50 K": 2.0, "100 K": 6.6, "200 K": 13.2, "298 K": 17.5, "600 K": 22.5, "1000 K": 24.0}, "isochoric_specific_heat_at_298_K_J_per_g_K": 0.42, "mean_on_site_force_constant_N_per_m": {"Zn": 171, "Ga": 297, "Ge": 450, "N": 313}, "rms_displacement_along_one_axis_at_298_K_Å": {"Zn": 0.068, "Ga": 0.059, "Ge": 0.054, "N": 0.063}, "rms_displacement_along_one_axis_at_0_K_Å": {"Zn": 0.039, "Ga": 0.035, "Ge": 0.032, "N": 0.048}, "rms_displacement_by_axis_at_298_K_Å": {"Zn": {"c": 0.072, "perpendicular to c": 0.067}, "Ga": {"c": 0.06, "perpendicular to c": 0.059}, "Ge": {"c": 0.054, "perpendicular to c": 0.054}, "N": {"c": 0.064, "perpendicular to c": 0.062}}}, "structure": {"cell": {"a": 4.524, "c": 8.867}, "sites": [["Zn", "2a", 0, 0, 0], ["Ga", "4d", 0, 0.5, 0.25], ["Ge", "2b", 0, 0, 0.5], ["N", "8i", 0.234, 0.234, 0.3748]], "relaxed_in": "r²SCAN", "starting_structure": "a calculated one from the Alexandria database"}, "ground_state": {"method": "r²SCAN", "program": "dft", "energy_above_hull_meV_per_atom": 6, "magnetic_order": "none"}, "notes_on_the_results": {"notes": ["The zone's boundary is listed only where a wave doubles the cell. The softest mode there has 56% of its kinetic energy on Ga, 22% on Zn, 11% on Ge and 11% on N. Ga moves furthest."]}, "run_times": {"this_property": ["r²SCAN single point, 11 runs (8 atoms, 256 k-points): 6 to 15 s each on 4 vCPUs (AMD EPYC), summing to 2.2 min.", "r²SCAN single point, 67 runs: from 8 s (16 atoms, 128 k-points) to 31 s (32 atoms, 64 k-points) on 16 vCPUs, summing to 17 min.", "r²SCAN DFPT permittivity and Born charges with their ground state (8 atoms, 147 k-points, further k-points of its own for the field's response): 20 s on 4 vCPUs (AMD EPYC).", "phonopy, phonon spectrum and thermal properties from given force constants (8 atoms): 4 s on 4 vCPUs (Intel Xeon).", "phonopy, phonon density of states from given force constants (8 atoms): 2 s on 4 vCPUs (AMD EPYC).", "phonopy, phonon dispersion from given force constants (8 atoms): 2 s on 4 vCPUs (AMD EPYC).", "Together these used 4.7 vCPU-hours."]}}